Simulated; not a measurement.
{"formula": "Hf3RuIr2", "space_group": "Cmmm", "property": "Bader charges", "method": {"name": "r²SCAN, with Bader's analysis of the density", "program": "our DFT code", "known_error": "In our tests on over 100 crystals, our DFT code's and VASP's mean charges of an element differed by 0.01 e in the median, and by about 0.3 e at most, in perchlorates, where our DFT code's match a calculation with all the electrons."}, "notes": ["Sites are numbered by element in the order of the structure's list, and are given only where an element's atoms differ by 0.05 e or more.", "A Bader charge is not an oxidation state: in a salt it's usually smaller, and in an alloy it also counts how the atoms share the space.", "Our own script averages the atoms' charges, and gives any maximum of the density on a bond between two like atoms of a non-metal or metalloid to those atoms.", "Electrons between the atoms, as in an electride, count as an atom's unless the density has a maximum there.", "The values leave out spin–orbit coupling.", "The remaining notes are on the crystal's structure and ground state.", "The magnetic orders were compared without spin–orbit coupling, which is strong on Ru, and can change which is lowest."], "caution": "The crystal's structure or ground state is in some doubt; see the notes after the results.", "values": {"mean_charges_e": {"Hf": 1.7, "Ru": -1.38, "Ir": -1.86}, "charges_of_unlike_sites_e": {"Ir1": -1.94, "Ir2": -1.73, "Ir3": -1.89}, "mean_basin_volumes_Å3": {"Hf": 12.5, "Ru": 20.5, "Ir": 22.7}}, "structure": {"cell": {"a": 4.673, "b": 14.034, "c": 6.307}, "sites": [["Hf", "4k", 0, 0, 0.2507], ["Hf", "8n", 0, 0.3324, 0.2501], ["Ru", "4i", 0, 0.1672, 0], ["Ir", "2b", 0.5, 0, 0], ["Ir", "2c", 0.5, 0, 0.5], ["Ir", "4j", 0, 0.1661, 0.5]], "relaxed_in": "r²SCAN", "starting_structure": "a calculated one from the Alexandria database"}, "ground_state": {"method": "r²SCAN", "program": "our DFT code", "energy_above_hull_meV_per_atom": 80, "magnetic_order": "ferromagnetic", "kind_of_order_is_decided_in_this_method": false}, "notes_on_the_results": {"notes": ["The remaining notes are on the crystal's structure and ground state.", "The magnetic order is undecided, since the lowest states are too close to rank with confidence. DFT often gives a metal weak moments that the real one lacks, so this one's may not be real."]}, "run_times": {"this_property": ["Our DFT code, r²SCAN single point with Bader charges (12 atoms, 432 k-points, spin-polarised): 71 s on 16 vCPUs (Intel Xeon)."]}}